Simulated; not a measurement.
{"formula": "LiInNb3Cl9", "space_group": "P-1", "property": "surface energy and band edges", "of": {"face": "(1 0 0)", "termination": "Li, with In at 0.31 Å beneath it as cut"}, "method": {"name": "r²SCAN on a slab, with HSE06 for the band edges that are marked so", "program": "dft", "known_error": "In our tests on ten faces, ionisation energies were on average 0.4 eV off in HSE06 and 0.8 in r²SCAN, and up to 1.1 and 1.7 too low (MgO), and seven faces' affinities 0.3 and 0.4 eV off on average, and up to 0.9 and 1.2; the surface energy is untested."}, "notes": ["The cut breaks 7.9 In–Cl (3.19 to 3.48 Å) and 2.6 Li–Cl (2.45 Å) bonds per nm², for the two new faces together.", "The slab is bare and stoichiometric. A learned potential (PET-OMat) chose its cut and starting positions, from which r²SCAN relaxed it, with its middle held. A reconstruction may have been missed."], "caution": "Some of these results are doubtful; see the notes after them.", "structure": {"cell": {"a": 9.288, "b": 9.338, "c": 9.357, "alpha": 119.19, "beta": 104.94, "gamma": 96.86}, "sites": [["Li", "2i", 0.1154, 0.0471, 0.1886], ["In", "2i", 0.1518, 0.7305, 0.5069], ["Nb", "2i", 0.3577, 0.2986, 0.9801], ["Nb", "2i", 0.3592, 0.4273, 0.752], ["Nb", "2i", 0.3673, 0.6554, 0.1079], ["Cl", "2i", 0.1688, 0.0363, 0.9458], ["Cl", "2i", 0.1662, 0.1733, 0.6809], ["Cl", "2i", 0.1679, 0.3343, 0.4369], ["Cl", "2i", 0.1763, 0.4443, 0.1016], ["Cl", "2i", 0.177, 0.5977, 0.8326], ["Cl", "2i", 0.1982, 0.8463, 0.2484], ["Cl", "2i", 0.488, 0.0792, 0.8495], ["Cl", "2i", 0.4908, 0.2341, 0.5814], ["Cl", "2i", 0.4987, 0.3484, 0.2692]], "relaxed_in": "r²SCAN", "starting_structure": "a calculated one from the Materials Project", "slab": {"atoms": 84, "thickness_A": 25.8, "surface_cell": {"a": 9.34, "b": 9.36, "gamma": 119.2}}}, "values": {"surface_energy_J_per_m2": 0.1, "ionisation_energy_eV": 5.04, "electron_affinity_eV": 4.02, "ionisation_energy_hse06_eV": 5.13, "electron_affinity_hse06_eV": 3.74, "gap_at_face_eV": 1.02, "tensile_surface_stress_averaged_over_directions_N_per_m": 0.1, "outer_atoms_move_out_from_slab_middle_A": {"Li": -0.68}}, "ground_state": {"method": "r²SCAN", "program": "dft", "energy_above_hull_meV_per_atom": 0, "magnetic_order": "none"}, "notes_on_the_results": {"notes": ["The face is weakly bound and r²SCAN lacks long-range dispersion forces, so its surface energy may be too low.", "The remaining notes are on the crystal's structure and ground state.", "At its size, the gap in r²SCAN is typically 20 to 40% too narrow, by our tests, and can be under half the real one."]}, "run_times": {"this_property": ["The learned potential PET-OMat, first guess at the structure, which DFT may not use (28 atoms): 8 s on 4 vCPUs (Intel Xeon).", "The learned potential PET-OMat, screening and relaxations of candidate slabs, 4 runs: from 2.0 min (at most 128 atoms, 1 face) to 7.4 min (at most 200 atoms, 3 faces) on 16 vCPUs (AMD EPYC), summing to 19 min.", "r²SCAN relaxation in a fixed cell, 8 runs (4 k-points, cell with vacuum): from 26 s (56 atoms, 5 steps) to 82 s (84 atoms, 6 steps) on 16 vCPUs (Intel Xeon), summing to 8.0 min.", "r²SCAN single point, 15 runs: from 10 s (56 atoms, 4 k-points, cell with vacuum) to 1.8 min (84 atoms, 9 k-points, cell with vacuum) on 16 vCPUs, summing to 9.8 min.", "r²SCAN single point with band energies, 6 runs: from 5 s (28 atoms, 3×3×3 k-mesh, bands at 1 k-point) to 2.2 min (84 atoms, 9 k-points, bands at 14 k-points, cell with vacuum) on 16 vCPUs, summing to 6.0 min.", "HSE06 single point with band energies (28 atoms, 18 k-points, bands at 1 k-point): 51 s on 32 vCPUs (Intel Xeon).", "HSE06 single point, 4 runs (56 atoms, 4 k-points, cell with vacuum): 47 s to 2.2 min each on 16 vCPUs, summing to 5.7 min.", "Together these used 13 vCPU-hours.", "These runs were for 4 cuts of its faces together."]}}